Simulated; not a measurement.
{"formula": "Ni2FeGeO6", "space_group": "P1", "property": "relaxed structure and formation energy", "method": {"name": "r²SCAN+U (U = 2.4 eV on Ni and 2.5 eV on Fe)", "program": "dft", "known_error": "On oxides and halides with a U in our tests, it missed measured formation enthalpies by 0.03 eV per atom and volumes by 1% on average. Its competing phases and elements may have used one too. Put on one zero, their energies agreed within 0.13 meV per atom in nine of ten, but about one magnetic run in fifty ended in another state."}, "notes": ["A learned potential took the relaxation's first steps, and DFT finished it. No distortion of lower symmetry was looked for, except any that an order of spins or orbitals brings, so the crystal may be unstable against one.", "The hull is built from a list of measured and predicted phases of these elements, in the same method. Most of those were relaxed by a learned potential and then loosely by DFT, which in a few left the potential's cell as it was.", "The energies of the metals with a U, and of O₂, F₂ and Cl₂, each have a shift that is fitted to measured formation enthalpies.", "A label such as Ni1 counts that element's sites, in the structure's order.", "The formation energy is relative to Ni's fitted energy, Fe's fitted energy, diamond Ge and O₂'s fitted energy.", "Our list of phases has no other structure of this formula, so none was compared.", "Its gap is called direct or indirect in the zone of the magnetic cell, which is twice as large as the crystal's primitive cell and folds its bands.", "In our tests on oxides, the gap in r²SCAN with a U missed measured ones by 0.5 eV on average, and was about as often too wide as too narrow.", "r²SCAN+U can choose the wrong magnetic order, or give one to a crystal that really has none."], "caution": "Some of these results are doubtful; see the notes after them.", "structure": {"cell": {"a": 4.903, "b": 4.94, "c": 5.297, "alpha": 62.76, "beta": 89.77, "gamma": 61.31}, "sites": [["Ni", "1a", 0, 0, 0], ["Ni", "1a", 0.4908, 0.0209, 0.4693], ["Fe", "1a", 0.2074, 0.5914, 0.6063], ["Ge", "1a", 0.6923, 0.6103, 0.0765], ["O", "1a", 0.0664, 0.1421, 0.2629], ["O", "1a", 0.2937, 0.1032, 0.7978], ["O", "1a", 0.4214, 0.5109, 0.2845], ["O", "1a", 0.5954, 0.512, 0.7916], ["O", "1a", 0.798, 0.797, 0.2692], ["O", "1a", 0.9008, 0.8094, 0.7978]], "relaxed_in": "r²SCAN+U (U = 2.4 eV on Ni and 2.5 eV on Fe)", "before_relaxation": {"source": "a calculated one from the Alexandria database", "space_group": "P1", "cell": {"a": 4.968, "b": 5.007, "c": 5.356, "alpha": 62.54, "beta": 89.73, "gamma": 61.21}, "sites": [["Ni", "1a", 0, 0, 0], ["Ni", "1a", 0.4917, 0.0204, 0.4724], ["Fe", "1a", 0.2064, 0.593, 0.6056], ["Ge", "1a", 0.6938, 0.6065, 0.082], ["O", "1a", 0.0691, 0.136, 0.2708], ["O", "1a", 0.2942, 0.1043, 0.8005], ["O", "1a", 0.4223, 0.5092, 0.2904], ["O", "1a", 0.5942, 0.5133, 0.7954], ["O", "1a", 0.8006, 0.7936, 0.2742], ["O", "1a", 0.9015, 0.8057, 0.8003]]}}, "values": {"formation_energy_eV_per_atom": -1.467, "energy_above_hull_meV_per_atom": 69, "band_gap_eV": 0.68, "gap_is_direct": false, "least_direct_gap_eV": 0.7, "density_g_per_cm3": 5.9, "volume_Å3_per_atom": 9.62, "magnetic_order": "antiferromagnetic", "kind_of_order_is_decided_in_this_method": true, "net_moment_μB_per_formula_unit": 0.0, "dimensions_of_bonding": 3, "is_polar": true, "nearest_neighbours_Å": {"Ge–O": 1.83, "Ni–O": 1.91, "Fe–O": 1.92}, "neighbours": {"Ni1": "6 O at 1.91 to 2.07 Å [NiO₆ octahedron, angles 82 to 100°]", "Ni2": "6 O at 1.99 to 2.12 Å [NiO₆ octahedron, angles 75 to 103°]", "Fe": "6 O at 1.92 to 2.21 Å [FeO₆ octahedron, uneven bonds, angles 73 to 103°]", "Ge": "6 O at 1.83 to 2.02 Å [GeO₆ octahedron, uneven bonds, angles 82 to 100°]", "O1, O3, O5 and O6": "1 Ge at 1.83 to 1.95 Å, 2 Ni at 1.91 to 2.12 Å and 1 Fe at 1.97 to 2.21 Å", "O2 and O4": "2 Ni at 1.92 to 2.09 Å, 1 Fe at 1.92 to 1.95 Å and 1 Ge at 1.91 to 2.02 Å"}, "shortest_distances_of_other_pairs_Å": {"Ni–Fe": 2.75, "Ni–Ge": 2.75, "Fe–Ge": 3.51, "Ni–Ni": 3.52}, "lowest_mixture_of_other_formulas": [{"formula": "Ni2GeO4", "space_group": "Fd-3m", "share_of_atoms": 0.7, "formation_energy_eV_per_atom": -1.587, "structure_is_from": "the Materials Project"}, {"formula": "Fe2O3", "space_group": "R-3c", "share_of_atoms": 0.25, "formation_energy_eV_per_atom": -1.703, "structure_is_from": "the Materials Project"}, {"formula": "O2", "share_of_atoms": 0.05}], "energy_above_that_mixture_meV_per_atom": 69}, "notes_on_the_results": {"notes": ["Through its 6 O, Ni1 shares a face with 1 Fe, edges with 3 Ge, and corners with 6 Ni (Ni–O–Ni 127 to 135°) and 3 Fe. Through its 6 O, Ni2 shares a face with 1 Ge, edges with 3 Fe, and corners with 6 Ni (Ni–O–Ni 127 to 135°) and 3 Ge. Through its 6 O, Fe shares a face with 1 Ni, edges with 3 Ni, and corners with 3 Ni and 6 Ge. Through its 6 O, Ge shares a face with 1 Ni, edges with 3 Ni, and corners with 3 Ni and 6 Fe.", "Occupations of the d shells' natural orbitals, out of 1 for each spin, with U = 2.5 eV on Fe and 2.4 eV on Ni: Ni1, majority 1.00 × 3, 0.99, 0.65 and minority 0.99 × 3, 0.32, 0.24; Ni2, majority 1.00 × 2, 0.99, 0.98 × 2 and minority 0.99 × 3, 0.16, 0.15; Fe, majority 1.00 × 3, 0.99 × 2 and minority 0.26, 0.25, 0.11, 0.09, 0.08.", "The electrons with a U may settle in several states, and this is the lowest that a search found in this cell."]}, "run_times": {"relaxation_and_ground_state": ["The learned potential PET-OMat, first guess at the structure, which DFT may not use (10 atoms): 11 s on 4 vCPUs (Intel Xeon).", "r²SCAN+U single point, 8 runs: from 16 s (20 atoms, 32 k-points, spin-polarised, light settings) to 33 s (10 atoms, 120 k-points, spin-polarised) on 4 vCPUs (AMD EPYC), summing to 3.3 min.", "r²SCAN+U single point, 39 runs (spin-polarised): from 9 s (10 atoms, 216 k-points, light settings) to 32 s (10 atoms, 480 k-points) on 16 vCPUs (AMD EPYC), summing to 13 min.", "r²SCAN+U search for the lowest filling of the orbitals, 3 runs (spin-polarised, light settings): from 21 s (20 atoms, 18 k-points) to 48 s (10 atoms, 3×3×3 k-mesh) on 4 vCPUs (AMD EPYC), summing to 1.8 min.", "r²SCAN+U relaxation, 4 runs (spin-polarised): from 38 s (10 atoms, 448 k-points, 2 steps) to 78 s (10 atoms, 448 k-points, 8 steps) on 16 vCPUs (AMD EPYC), summing to 3.4 min.", "r²SCAN+U single point with band energies, 3 runs (20 atoms, 200 k-points, spin-polarised): from 25 s (bands at 15 k-points) to 1.7 min (bands at 356 k-points) on 16 vCPUs (AMD EPYC), summing to 3.1 min.", "Together these used 5.5 vCPU-hours."]}}